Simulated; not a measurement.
{"formula": "MnPtO4", "space_group": "P2_1/c", "property": "relaxed structure and formation energy", "method": {"name": "r²SCAN+U (U = 1.7 eV on Mn)", "program": "our DFT code", "known_error": "On oxides and halides with a U in our tests, it missed measured formation enthalpies by 0.03 eV per atom and volumes by 1% on average. Its competing phases and elements may have used any of our builds. Put on one zero, their energies agreed within 0.13 meV per atom in nine of ten, but about one magnetic run in fifty ended in another state."}, "notes": ["A learned potential took the relaxation's first steps, and DFT finished it. No distortion of lower symmetry was looked for, except any that an order of spins or orbitals brings, so the crystal may be unstable against one.", "The values with spin–orbit coupling rest on a further run, with no atom moved and the spins started along c. All the others leave it out. In our tests on six compounds, our DFT code and VASP differed by 0.01 eV per atom on average in the coupling's effect on the formation energy.", "The hull is built from a list of measured and predicted phases of these elements, in the same method. Most of those were relaxed by a learned potential and then loosely by DFT, which in a few left the potential's cell as it was.", "The energies of the metals with a U, and of O₂, F₂ and Cl₂, each have a shift that is fitted to measured formation enthalpies.", "A label such as O1 counts that element's sites, in the structure's order.", "The formation energy is relative to Mn's fitted energy, fcc Pt and O₂'s fitted energy.", "In our tests on oxides, the gap in r²SCAN with a U missed measured ones by 0.5 eV on average, and was about as often too wide as too narrow.", "r²SCAN+U can choose the wrong magnetic order, or give one to a crystal that really has none."], "caution": "Some of these results are doubtful; see the notes after them.", "structure": {"cell": {"a": 5.301, "b": 4.554, "c": 5.313, "beta": 110.84}, "sites": [["Mn", "2a", 0, 0, 0], ["Pt", "2d", 0.5, 0, 0.5], ["O", "4e", 0.1307, 0.1807, 0.3439], ["O", "4e", 0.3518, 0.6549, 0.6247]], "relaxed_in": "r²SCAN+U (U = 1.7 eV on Mn)", "before_relaxation": {"source": "a calculated one from the Alexandria database", "space_group": "P2_1/c", "cell": {"a": 5.432, "b": 4.62, "c": 5.451, "beta": 110.72}, "sites": [["Mn", "2a", 0, 0, 0], ["Pt", "2d", 0.5, 0, 0.5], ["O", "4e", 0.1332, 0.1713, 0.3513], ["O", "4e", 0.3582, 0.6568, 0.6292]]}}, "values": {"formation_energy_eV_per_atom": -1.274, "energy_above_hull_meV_per_atom": 6, "band_gap_eV": 0.48, "gap_is_direct": false, "least_direct_gap_eV": 0.73, "density_g_per_cm3": 8.7, "volume_Å3_per_atom": 9.99, "magnetic_order": "antiferromagnetic", "kind_of_order_is_decided_in_this_method": true, "net_moment_μB_per_formula_unit": 0.0, "formation_energy_with_spin_orbit_eV_per_atom": -1.289, "band_gap_with_spin_orbit_eV": 0.39, "dimensions_of_bonding": 3, "is_polar": false, "nearest_neighbours_Å": {"Mn–O": 1.88, "Pt–O": 1.97}, "neighbours": {"Mn": "6 O (2 at 1.88, 2 at 1.90 and 2 at 1.92 Å) [MnO₆ octahedron, angles 81 to 99°]", "Pt": "6 O (2 at 1.97, 2 at 1.99 and 2 at 2.01 Å) [PtO₆ octahedron, angles 76 to 104°]", "O1": "2 Mn at 1.90 and 1.92 Å and 1 Pt at 2.01 Å", "O2": "1 Mn at 1.88 Å and 2 Pt at 1.97 and 1.99 Å"}, "shortest_distances_of_other_pairs_Å": {"Mn–Pt": 3.01, "Mn–Mn": 3.5, "Pt–Pt": 3.5}, "lowest_mixture_of_other_formulas": [{"formula": "MnO2", "space_group": "P4_2/mnm", "share_of_atoms": 0.5, "formation_energy_eV_per_atom": -1.836, "structure_is_from": "the Materials Project"}, {"formula": "PtO2", "space_group": "Pnnm", "share_of_atoms": 0.5, "formation_energy_eV_per_atom": -0.724, "structure_is_from": "the Materials Project"}], "energy_above_that_mixture_meV_per_atom": 6}, "notes_on_the_results": {"notes": ["Through its 6 O, Mn shares edges with 2 Pt, and corners with 4 Mn (Mn–O–Mn 133°) and 4 Pt. Through its 6 O, Pt shares edges with 2 Mn, and corners with 4 Mn and 4 Pt (Pt–O–Pt 124°).", "Another structure of this formula, one from Alexandria in space group I4_1md, lies 14 meV per atom above the crystal.", "Occupations of the d shells' natural orbitals, out of 1 for each spin, with U = 1.7 eV on Mn: Mn, majority 0.99 × 3, 0.48, 0.47 and minority 0.31 × 2, 0.17 × 2, 0.08.", "The electrons with a U may settle in several states, and this is the lowest that a search found in this cell.", "The band gap is indirect, from a point near k = (0.51, 0.39, −0.43) to Γ. The least direct gap lies at the zone-boundary point k = (0.5, 0.5, −0.5). Here k is in the reciprocal axes of the conventional cell."]}, "run_times": {"relaxation_and_ground_state": ["The learned potential PET-OMat, first guess at the structure, which DFT may not use (12 atoms): 8 s on 4 vCPUs (Intel Xeon).", "Our DFT code, r²SCAN+U single point, 9 runs (12 atoms): from 10 s (36 k-points, spin-polarised, light settings) to 20 s (72 k-points, spin-polarised) on 4 vCPUs (AMD EPYC), summing to 2.3 min.", "Our DFT code, r²SCAN+U single point, 23 runs (spin-polarised): from 6 s (12 atoms, 240 k-points, light settings) to 31 s (12 atoms, 720 k-points) on 16 vCPUs (AMD EPYC), summing to 5.6 min.", "Our DFT code, r²SCAN+U search for the lowest filling of the orbitals, 2 runs (12 atoms, 24 k-points, spin-polarised, light settings): 12 s each on 4 vCPUs (AMD EPYC).", "Our DFT code, r²SCAN+U relaxation, 2 runs (12 atoms, 288 k-points, spin-polarised, 6 steps): 18 to 32 s each on 16 vCPUs (AMD EPYC).", "Our DFT code, r²SCAN+U single point with band energies, 3 runs (12 atoms, spin-polarised): from 10 s (90 k-points, bands at 19 k-points) to 32 s (288 k-points, bands at 466 k-points) on 16 vCPUs (AMD EPYC), summing to 55 s.", "Our DFT code, r²SCAN+U+SOC single point with band energies (12 atoms, 90 k-points, bands at 19 k-points): 62 s on 16 vCPUs (AMD EPYC).", "Together these used 2.4 vCPU-hours."]}}